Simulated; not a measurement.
{"step": "CH3Cl* → CH3* + Cl*", "face": "RuAl(110)", "about": "Part of a network of reactions for the thermal atomic layer deposition of RuAl on itself. The slab was cut from the crystal at rev-vdW-DF2's lattice (a = 2.993 Å), and is 6.3 Å thick, with its lowest 50% of atoms held and Al and Ru outermost. In rev-vdW-DF2 its surface energy is 42% above that of the lowest face that was tried, (100), at chemical potentials midway between those of the film's equilibria with its two neighbouring solids. In rev-vdW-DF2's tests of this slab with Cl, CO and an adatom, a finer k-mesh than the energies' moved an energy of adsorption by up to 0.007 eV (0.4%), a wider cell (where the site was the same) by 0.01 eV (0.6%), and more held layers by 0.05 eV (2.7%), where the percentages are of those energies' mean size. The clean slab has no moment in rev-vdW-DF2, but r²SCAN+rVV10 has a magnetic state that is 1 meV an atom lower, which isn't used.", "method": "Plane-wave PAW DFT in our DFT code. rev-vdW-DF2 made the structures and vibrations, from starts that learned potentials proposed, and r²SCAN+rVV10, optB88-vdW and RPBE are single points on those structures. optB88-vdW is close kin to rev-vdW-DF2, so their agreement shows little, and RPBE has no dispersion, so it binds large fragments too weakly. A star marks what is adsorbed. Each fragment is alone in its cell on a clean face, where a film that grows is crowded and rough. Energies are electronic, with no zero-point energy unless they say so. The slab is Al32Ru32, with its lowest 32 atoms held, in a cell of 1.01 nm² by 25 Å, with a dipole correction. Its k-mesh is 2×2 shifted for structures and 3×3 for energies, which are extrapolated from a Gaussian smearing of 0.2 eV. Each energy had a search for lower electronic states. rev-vdW-DF2's also tested for a magnet, and the other methods have spin only where it found one. Wavenumbers are with the slab held still, so by the reduced mass the stretch of a bond to one of its atoms is too low, by up to about half where that atom is much the lighter. Reactants and products are each at their lowest found, and apart, from runs that aren't among those timed here. Free molecules and solids were relaxed in rev-vdW-DF2 too, in cells and meshes of their own, and each method has one cutoff for them and the slab. Atoms count as bonded within 1.22 times the sum of their covalent radii plus 0.1 Å, and hollows of different stacking aren't told apart.", "search": "The learned potential PET-MAD began 18 scans and 40 guesses with the bonds half made, and refined the lowest, which it also tried at 24 other places. Another learned potential climbed from 32 copies of the lowest tops. DFT tried 4 of the lowest paths, and a lower one may exist. Moves between sites and conformers are taken to be faster than the step. One calculator jumped between all these structures, which is the likely cause of any warning on its trajectory's energy.", "known_errors": ["Against 15 barriers of small molecules on Ru, Rh, Ir and NiAl, derived from measurements (three are those of functionals that match molecular beams, one of them RPBE), the mean absolute error was 0.41 eV (46% of the mean size) in rev-vdW-DF2, 0.50 (55%) in r²SCAN+rVV10, 0.35 (39%) in optB88-vdW and 0.16 (18%) in RPBE. On average rev-vdW-DF2 put the 7 from the gas 0.56 eV (77%) too low, the 5 splittings on the surface 0.29 eV (31%) too low and the 3 recombinations 0.28 eV (22%) too high. In rev-vdW-DF2, 29 differences between them of over 0.2 eV (0.87 on average) were 58% off, and 86% had the right sign. So rev-vdW-DF2 missed our pass mark (0.2 eV and 25%, with differences under 50% off and 85% right in sign). RPBE met it. Trends between faces are barely tested. No measured case had a halogen, a precursor or a large ligand, or was on Mo or a silicide.", "A random 162 steps were searched again on PET-MAD alone, about three times as hard and from another seed. In rev-vdW-DF2 its top was over 0.1 eV lower (about 14% of a typical barrier) in 24, and that much higher in 11. Only 10 of the lower ones were converged saddles that lead to the products, and those were at most 0.5 eV lower.", "As a test of the program alone, VASP made r²SCAN+rVV10 single points on the same structures for 1099 steps of smaller fragments without spin. Its barriers differed from our DFT code's by a mean 0.004 eV (0.6% of their mean size), and by at most 0.03."], "outcome": "The top is a saddle that was converged on DFT's forces, with a negative curvature along its mode. DFT relaxations from its two sides gave the structures before and after it. Those could stop at 0.05 eV/Å, so either may be a shelf and no true minimum.", "top_above_the_reactants_eV": {"rev-vdW-DF2": 0.8, "optB88-vdW": 0.76, "RPBE": 0.79}, "top_above_the_free_molecule_eV": {"rev-vdW-DF2": 0.11, "optB88-vdW": 0.06, "RPBE": 0.69, "signs": "agree"}, "reaction_energy_eV": {"rev-vdW-DF2": -1.33, "r²SCAN+rVV10": -1.52, "optB88-vdW": -1.23, "RPBE": -0.99, "range": "0.53 eV, 42% of their mean size (0.29 eV without RPBE)", "signs": "agree"}, "rates": {"about": "By transition-state theory, at kT/h over the highest in free energy of the top and the two sides, with no tunnelling, diffusion or count of equivalent paths. Where two fragments meet, a constant is per site, and is to be multiplied by both coverages. The adsorbate's atoms vibrate harmonically on a rigid slab, with imaginary modes and those under 50 cm⁻¹ raised to that, which understates the entropy of what is loosely bound.", "°C": [200, 300, 400], "forward": {"rev-vdW-DF2_prefactor_over_the_top_at_300_°C_per_s": "3.1e+13", "log10_rate_constant_per_s": {"rev-vdW-DF2": [6.3, 7.7, 8.6], "r²SCAN+rVV10": [5.0, 6.6, 7.7], "optB88-vdW": [6.7, 8.0, 8.9], "RPBE": [6.4, 7.7, 8.7], "range": [1.7, 1.4, 1.2], "range_without_RPBE": [1.7, 1.4, 1.2]}}, "backward": {"rev-vdW-DF2_zero_point_change_to_the_top_eV": -0.03, "rev-vdW-DF2_prefactor_over_the_top_at_300_°C_per_s": "6.4e+14", "log10_rate_constant_per_s": {"rev-vdW-DF2": [-7.7, -3.6, -0.8], "r²SCAN+rVV10": [-11.1, -6.5, -3.2], "optB88-vdW": [-6.2, -2.5, 0.2], "RPBE": [-3.9, -0.6, 1.8], "range": [7.2, 5.9, 5.0], "range_without_RPBE": [4.9, 4.0, 3.4]}}, "from_the_gas": {"about": "Of an ideal gas that is trapped at every collision, and then either leaves or takes this step, on 15 sites a nm².", "collisions_per_site_and_s_at_10_Pa": [11000.0, 10000.0, 9500.0], "log10_chance_per_collision": {"rev-vdW-DF2": [-2.1, -1.8, -1.6], "r²SCAN+rVV10": [-2.3, -2.0, -1.7], "optB88-vdW": [-1.6, -1.4, -1.3], "RPBE": [-8.3, -7.0, -6.0], "range": [6.7, 5.6, 4.7], "range_without_RPBE": [0.7, 0.6, 0.4]}}}, "in_rev-vdW-DF2": {"apart": {"CH3Cl*": "Cl to 1 Ru", "CH3*": "C to 1 Al and 2 Ru", "Cl*": "Cl to 1 Al and 2 Ru"}, "along_the_path": {"before": {"eV_against_the_top_on_the_structures_mesh": -0.8, "parting_C1–Cl5_Å": 1.82, "bonded": "Cl to 1 Ru"}, "top": {"eV_against_the_top_on_the_structures_mesh": 0.0, "parting_C1–Cl5_Å": 2.62, "bonded": "Cl to 2 Ru"}, "after": {"eV_against_the_top_on_the_structures_mesh": -2.24, "parting_C1–Cl5_Å": 3.51, "bonded": "C to 1 Al and 2 Ru; Cl to 2 Ru"}}, "at_the_top": {"bonds_to_the_slab_Å": {"Cl5–Ru(s)": [2.44, 2.44]}, "own_bonds_Å": {"C1–H2": 1.09, "C1–H3": 1.09, "C1–H4": 1.09}, "bader_charge_e": -0.4, "bader_charges_e": {"C1": -0.08, "H2": 0.05, "H3": 0.05, "H4": 0.05, "Cl5": -0.48}, "work_function_eV": {"clean": 4.91, "with_it": 4.68}, "d_band_centre_of_the_bonded_atoms_when_clean_eV": -0.83, "moment_of_the_cell_μB": 0.66, "largest_move_of_a_slab_atom_Å": 0.11, "wavenumbers_cm-1": "154i 32 43 59 81 154 204 396 406 723 1356 1359 3016 3187 3198", "structure_Å": "C1 0.00 0.00 3.68; H2 0.84 0.66 3.49; H3 0.00 -0.99 3.22; H4 -0.67 0.21 4.50; Cl5 -1.65 1.15 2.00; Ru(s) -2.70 0.08 0.08; Ru(s) -0.99 2.50 0.08"}}, "notes": ["No barrier was sought between the gas and its adsorbed state."], "doubts": ["Some of these results are doubtful; see the notes after them."], "notes_on_the_results": {"doubts": ["The top has a moment, but r²SCAN+rVV10 would make the whole slab a magnet. So that method ran without spin, and its energy includes rev-vdW-DF2's change with spin, of -0.11 eV."]}, "run_times": ["a search for a fragment's poses with the learned potential PET-MAD (69 atoms): 151 s on 16 vCPUs (AMD EPYC).", "a search for a step's saddles with the learned potential PET-MAD (69 atoms): 1,360 s on 16 vCPUs (AMD EPYC).", "rev-vdW-DF2 search for a saddle and its ends in our DFT code, with the learned potential PET-MAD choosing the steps, 3 runs (69 atoms): 686 to 807 s each on 16 vCPUs (AMD EPYC).", "rev-vdW-DF2 relaxation of a slab in our DFT code (64 atoms): 22 s on 16 vCPUs (AMD EPYC).", "rev-vdW-DF2 single point on a slab in our DFT code, with a search for lower electronic states, 6 runs (64 to 69 atoms): 15 to 615 s each on 16 vCPUs (AMD EPYC, Intel Xeon).", "r²SCAN+rVV10 single point on a slab in our DFT code, with a search for lower electronic states, 3 runs (64 to 69 atoms): 93 to 202 s each on 16 vCPUs (AMD EPYC, Intel Xeon).", "optB88-vdW single point on a slab in our DFT code, with a search for lower electronic states, 3 runs (64 to 69 atoms): 29 to 312 s each on 16 vCPUs (AMD EPYC, Intel Xeon).", "RPBE single point on a slab in our DFT code, with a search for lower electronic states, 3 runs (64 to 69 atoms): 24 to 440 s each on 16 vCPUs (AMD EPYC, Intel Xeon).", "searches for saddles and their ends with a learned potential, and not DFT (69 atoms): 9 s on one shared H100.", "rev-vdW-DF2 force constants of an adsorbate by finite differences in our DFT code, 2 runs (69 atoms): 263 to 1,046 s each on 16 vCPUs (AMD EPYC, Intel Xeon)."]}